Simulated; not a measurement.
{"formula": "NiAlW2O8", "space_group": "P1", "property": "dielectric response", "method": {"name": "r²SCAN+U (U = 2.4 eV on Ni and 3 eV on W) finite displacements for the vibrations and the Born charges, by forces and Berry phases, and HSE06 perturbation theory for the electronic permittivity, at 0 K, in its magnetic order", "program": "dft", "known_error": "In our tests of this method on magnetic insulators in which HSE06 gave a value, most of them with a U, the electronic permittivity was typically 5% from the measured one (12 crystals, whose mean errors reached 10%), and the static one typically 7% (15, many measured at room temperature, whose mean errors reached 21%), but no tested crystal had a moment on a 4d or 5d metal."}, "notes": ["Perturbation theory here doesn't take r²SCAN with spin, so the electronic permittivity is HSE06's, on the same structure.", "The indices and the reflectance, at normal incidence, hold well below the gap and above the vibrations, and the polarisability is by Clausius and Mossotti's relation. A single permittivity is a mean over directions, and the single index and the reflectance follow from the mean electronic permittivity. The principal indices are listed lowest first, and the birefringence is their spread.", "Tensors have x along a and y in the plane of a and b, and a Born tensor is that of the atom at its site's listed position, with a row for each direction of the field. An element's sites are numbered in the structure's order.", "The listed frequencies are harmonic, at Γ and transverse, with each degenerate set given once. Stability away from Γ wasn't calculated.", "The static permittivity is for a cell that keeps its shape, so it leaves out any part from a piezoelectric strain.", "The values leave out spin–orbit coupling.", "The remaining notes are on the crystal's structure and ground state.", "The gap in r²SCAN+U may be too narrow, but a U on Mo or W can also open a gap in a crystal that is really a metal.", "The magnetic orders were compared without spin–orbit coupling, which is strong on W, and can change which is lowest.", "r²SCAN+U can choose the wrong magnetic order, or give one to a crystal that really has none."], "caution": "Some of these results are doubtful; see the notes after them.", "values": {"static_permittivity": 17.5, "electronic_permittivity": 5.41, "ionic_permittivity": 12.1, "refractive_index": 2.33, "principal_refractive_indices": [2.218, 2.315, 2.439], "birefringence": 0.221, "reflectance_below_the_gap": 0.159, "electronic_polarisability_Å3_per_formula_unit": 17.6, "static_permittivity_tensor": [[21.9, 0.2, 2.1], [0.2, 15.8, 1.3], [2.1, 1.3, 14.7]], "electronic_permittivity_tensor": [[5.93, 0.06, 0.1], [0.06, 5.29, -0.16], [0.1, -0.16, 5.0]], "born_charges_e": [{"site": "Ni1", "mean": 2.42, "tensor": [[2.17, 0.15, 0.03], [0.05, 2.43, 0.07], [-0.07, 0.04, 2.66]]}, {"site": "Ni2", "mean": 2.49, "tensor": [[2.34, 0.06, -0.13], [0.07, 2.38, 0.03], [-0.11, 0.03, 2.74]]}, {"site": "Al1", "mean": 3.92, "tensor": [[3.3, 0.15, 0.44], [-0.01, 4.0, 0.29], [0.07, 0.05, 4.45]]}, {"site": "Al2", "mean": 3.92, "tensor": [[3.56, 0.01, 0.07], [-0.02, 3.76, -0.01], [0.13, 0.15, 4.44]]}, {"site": "W1", "mean": 6.99, "tensor": [[8.19, 0.52, 0.24], [-0.13, 6.88, 0.19], [0.54, 0.35, 5.92]]}, {"site": "W2", "mean": 5.42, "tensor": [[6.47, 0.43, 0.83], [0.44, 5.29, 0.47], [0.62, 0.27, 4.5]]}, {"site": "W3", "mean": 5.36, "tensor": [[6.49, -0.23, 0.84], [0.27, 5.12, 0.47], [0.53, 0.42, 4.49]]}, {"site": "W4", "mean": 6.82, "tensor": [[7.99, -0.26, 0.19], [-0.27, 6.72, 0.18], [0.4, 0.08, 5.75]]}, {"site": "O1", "mean": -2.32, "tensor": [[-1.92, 0.62, -0.88], [0.67, -2.63, 1.32], [-0.85, 1.24, -2.4]]}, {"site": "O2", "mean": -2.39, "tensor": [[-2.76, -1.04, 0.16], [-0.59, -2.49, -0.77], [0.41, -0.74, -1.94]]}, {"site": "O3", "mean": -2.44, "tensor": [[-2.94, -1.12, 0.25], [-0.78, -2.52, -0.85], [0.32, -0.89, -1.86]]}, {"site": "O4", "mean": -2.33, "tensor": [[-1.92, 0.21, -0.66], [0.9, -2.53, 1.57], [-0.91, 1.16, -2.54]]}, {"site": "O5", "mean": -2.18, "tensor": [[-2.02, 0.27, -0.94], [0.5, -2.26, 0.91], [-0.69, 1.0, -2.26]]}, {"site": "O6", "mean": -2.42, "tensor": [[-3.4, -0.84, 0.81], [-0.61, -2.0, -0.39], [0.83, -0.39, -1.87]]}, {"site": "O7", "mean": -2.5, "tensor": [[-3.45, -0.7, 0.7], [-0.61, -2.11, -0.35], [0.76, -0.41, -1.93]]}, {"site": "O8", "mean": -2.15, "tensor": [[-1.83, 0.72, -1.03], [0.45, -2.39, 0.92], [-0.57, 0.86, -2.22]]}, {"site": "O9", "mean": -2.25, "tensor": [[-1.75, -0.64, -0.95], [-0.44, -2.51, -1.31], [-0.87, -1.23, -2.5]]}, {"site": "O10", "mean": -2.45, "tensor": [[-3.3, 0.71, 0.6], [0.5, -2.13, 0.51], [0.58, 0.45, -1.92]]}, {"site": "O11", "mean": -2.3, "tensor": [[-1.92, -0.18, -0.83], [-0.66, -2.22, -1.38], [-0.9, -1.3, -2.75]]}, {"site": "O12", "mean": -2.3, "tensor": [[-3.15, 0.89, 0.62], [0.55, -1.93, 0.45], [0.76, 0.39, -1.81]]}, {"site": "O13", "mean": -2.33, "tensor": [[-1.94, -0.38, -0.83], [-0.73, -2.41, -1.42], [-0.94, -1.2, -2.63]]}, {"site": "O14", "mean": -2.25, "tensor": [[-3.12, 0.61, 0.77], [0.65, -1.9, 0.29], [0.35, 0.54, -1.72]]}, {"site": "O15", "mean": -2.34, "tensor": [[-3.08, 0.68, 0.67], [0.45, -1.9, 0.26], [0.44, 0.5, -2.03]]}, {"site": "O16", "mean": -2.41, "tensor": [[-2.01, -0.64, -0.97], [-0.65, -2.64, -1.45], [-0.82, -1.38, -2.58]]}], "infrared_active_frequencies_cm-1": [100, 104, 116, 118, 151, 154, 162, 186, 191, 201, 205, 209, 220, 222, 231, 247, 256, 275, 277, 283, 287, 293, 296, 298, 309, 323, 328, 336, 342, 349, 349, 368, 373, 375, 382, 385, 404, 429, 441, 452, 455, 460, 474, 485, 487, 494, 502, 510, 520, 523, 528, 534, 551, 577, 583, 595, 626, 636, 660, 663, 684, 690, 692, 752, 815, 818, 850, 878, 883], "permittivity_that_each_adds": [0.02, 0.02, 0.14, 0.12, 0.27, 0.01, 0.0, 0.09, 0.01, 0.28, 0.01, 0.05, 0.53, 0.11, 0.01, 0.04, 0.09, 0.25, 1.76, 0.08, 0.12, 0.25, 0.09, 0.35, 0.43, 0.17, 0.85, 0.27, 0.58, 0.65, 0.32, 0.03, 0.23, 0.41, 0.07, 0.01, 0.09, 0.21, 0.17, 0.06, 0.07, 0.34, 0.1, 0.01, 0.04, 0.12, 0.15, 0.03, 0.35, 0.08, 0.01, 0.17, 0.03, 0.16, 0.14, 0.09, 0.04, 0.05, 0.24, 0.1, 0.05, 0.34, 0.02, 0.02, 0.05, 0.01, 0.01, 0.01, 0.0], "other_optical_frequencies_cm-1": [], "highest_polar_longitudinal_frequency_cm-1": 890}, "structure": {"cell": {"a": 4.973, "b": 5.528, "c": 9.017, "alpha": 90.27, "beta": 90.61, "gamma": 90.8}, "sites": [["Ni", "1a", 0, 0, 0], ["Ni", "1a", 0.4987, 0.2886, 0.5006], ["Al", "1a", 0.001, 0.9857, 0.5008], ["Al", "1a", 0.4979, 0.3006, 0.0016], ["W", "1a", 0.0055, 0.4792, 0.7511], ["W", "1a", 0.5061, 0.8215, 0.7479], ["W", "1a", 0.5122, 0.8234, 0.2457], ["W", "1a", 0.9971, 0.4794, 0.2527], ["O", "1a", 0.14, 0.2571, 0.3775], ["O", "1a", 0.1542, 0.7675, 0.3598], ["O", "1a", 0.1593, 0.7628, 0.8564], ["O", "1a", 0.1753, 0.2831, 0.8839], ["O", "1a", 0.3181, 0.0172, 0.6082], ["O", "1a", 0.319, 0.5319, 0.6371], ["O", "1a", 0.3287, 0.5303, 0.1355], ["O", "1a", 0.3502, 0.0456, 0.1134], ["O", "1a", 0.6383, 0.0402, 0.881], ["O", "1a", 0.6739, 0.5231, 0.8617], ["O", "1a", 0.6765, 0.0114, 0.3879], ["O", "1a", 0.6838, 0.5276, 0.3601], ["O", "1a", 0.824, 0.2871, 0.1126], ["O", "1a", 0.8262, 0.7621, 0.1309], ["O", "1a", 0.8306, 0.7609, 0.6277], ["O", "1a", 0.8577, 0.258, 0.6189]], "relaxed_in": "r²SCAN+U (U = 2.4 eV on Ni and 3 eV on W)", "starting_structure": "a calculated one from the Materials Project"}, "ground_state": {"method": "r²SCAN+U", "program": "dft", "energy_above_hull_meV_per_atom": 48, "magnetic_order": "antiferromagnetic"}, "notes_on_the_results": {"notes": ["Of the 12.1 that the ions add to the mean permittivity, 1.76 comes from the vibration at 277 cm⁻¹ (kinetic energy 68% O, 13% Ni and 11% W). The lowest vibration that adds 0.1 or more is at 116 cm⁻¹ (86% W and 12% O), and adds 0.14. The polar vibrations' mean frequency, weighted by what each adds and taken over inverse squares, is 292 cm⁻¹.", "The lowest optical vibration's kinetic energy is 85% W, and the highest one's 94% O.", "Where the gap without exact exchange is narrow or closed, as it is here, HSE06's electronic permittivity can be far off.", "For comparison, the crystal was relaxed again and calculated wholly in PBEsol, with a U of 6.2 eV on Ni and 6.2 eV on W. Its volume there is 0.2% larger. Its gap on the k-mesh is then 1.96 eV. That gives a mean electronic permittivity of 5.33 and a static one of 17.3, with the lowest vibration at 99 cm⁻¹. That relaxation, and any run in PBEsol with phonons or Berry phases, count in this record's times, but not in its values.", "The remaining notes are on the crystal's structure and ground state.", "The ground state's band edges weren't searched for again with spin–orbit coupling, so its gap with that may be too wide."]}, "run_times": {"this_property": ["r²SCAN+U finite-difference Γ-point phonons with their ground state (48 atoms, 60 k-points, spin-polarised): 10 h on 16 vCPUs (Intel Xeon).", "r²SCAN+U single point with Berry-phase polarisation, 145 runs (48 atoms, 128 k-points, spin-polarised): 2.9 to 17 min each on 16 vCPUs, summing to 14 h.", "HSE06 single point (48 atoms, 16 k-points, spin-polarised): 38 min on 16 vCPUs (Intel Xeon).", "HSE06 DFPT permittivity and Born charges with their ground state (48 atoms, 16 k-points, further k-points of its own for the field's response, spin-polarised): 69 min on 32 vCPUs (Intel Xeon).", "PBEsol+U single point, 3 runs (48 atoms, spin-polarised): from 32 s (24 k-points) to 2.3 min (96 k-points) on 16 vCPUs (Intel Xeon), summing to 4.1 min.", "PBEsol+U search for the lowest filling of the orbitals (48 atoms, 8 k-points, spin-polarised, light settings): 74 s on 16 vCPUs (AMD EPYC).", "PBEsol+U relaxation (48 atoms, 24 k-points, spin-polarised, 10 steps): 1.7 min on 16 vCPUs (Intel Xeon).", "PBEsol+U single point with band energies, 3 runs (48 atoms, 96 k-points, spin-polarised): from 5.6 min (bands at 53 k-points) to 6.8 min (bands at 82 k-points) on 16 vCPUs (Intel Xeon), summing to 18 min.", "PBEsol+U DFPT Γ-point phonons, permittivity and Born charges with their ground state (48 atoms, 36 k-points, further k-points of its own for the field's response, spin-polarised): 66 min on 16 vCPUs (Intel Xeon).", "Together these used 468 vCPU-hours."]}}